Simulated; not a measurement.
{"formula": "La8MgCu2", "space_group": "C2/m", "property": "relaxed structure and formation energy", "method": {"name": "r²SCAN", "program": "dft", "known_error": "On alloys and other crystals with few anions or none in our tests, it missed measured formation enthalpies by 0.05 eV per atom and volumes by 1.5% on average. Its competing phases and elements may have used any of our builds. Put on one zero, their energies agreed within 0.13 meV per atom in nine of ten, but about one magnetic run in fifty ended in another state."}, "notes": ["The hull is built from a list of measured and predicted phases of these elements, in the same method. Most of those were relaxed by a learned potential and then loosely by DFT, which in a few left the potential's cell as it was.", "In our tests the cohesive energies of 22 transition metals missed by 0.4 eV per atom on average, and a compound carries its elements' errors in proportion.", "The states at the Fermi level are averaged over about 0.1 eV.", "A label such as La1 counts that element's sites, in the structure's order.", "The formation energy is relative to double hcp La, hcp Mg and fcc Cu.", "Our list of phases has no other structure of this formula, so none was compared."], "caution": "Some of these results are doubtful; see the notes after them.", "structure": {"cell": {"a": 18.809, "b": 5.224, "c": 7.553, "beta": 111.4}, "sites": [["La", "4i", 0.0905, 0, 0.4798], ["La", "4i", 0.1796, 0, 0.9979], ["La", "4i", 0.31, 0, 0.673], ["La", "4i", 0.4673, 0, 0.2408], ["Mg", "2a", 0, 0, 0], ["Cu", "4i", 0.3221, 0, 0.2994]], "relaxed_in": "r²SCAN", "before_relaxation": {"source": "a calculated one from the Alexandria database", "space_group": "C2/m", "cell": {"a": 16.652, "b": 5.487, "c": 8.626, "beta": 118.84}, "sites": [["La", "4i", 0.1087, 0, 0.4688], ["La", "4i", 0.1886, 0, 0.9725], ["La", "4i", 0.3465, 0, 0.7703], ["La", "4i", 0.4318, 0, 0.2688], ["Mg", "2a", 0, 0, 0], ["Cu", "4i", 0.2775, 0, 0.3716]]}}, "values": {"formation_energy_eV_per_atom": -0.063, "energy_above_hull_meV_per_atom": 29, "cohesive_energy_eV_per_atom": 3.79, "band_gap_eV": 0.0, "states_at_fermi_level_per_eV_per_atom": 0.97, "unenhanced_sommerfeld_coefficient_mJ_per_K2_per_mol_of_atoms": 2.29, "density_g_per_cm3": 6.07, "volume_Å3_per_atom": 31.41, "magnetic_order": "none", "dimensions_of_bonding": 3, "is_polar": false, "nearest_neighbours_Å": {"La–Cu": 2.81, "La–Mg": 3.37}, "neighbours": {"La1": "2 Cu at 3.21 Å, 1 Mg at 3.40 Å and 9 La at 3.52 to 3.84 Å", "La2": "3 Cu (1 at 2.81 and 2 at 3.44 Å), 1 Mg at 3.38 Å and 7 La at 3.56 to 3.75 Å", "La3": "3 Cu (1 at 2.91 and 2 at 3.66 Å) and 9 La at 3.56 to 4.05 Å", "La4": "1 Cu at 2.92 Å, 2 Mg at 3.37 Å and 8 La at 3.52 to 4.00 Å", "Mg": "8 La (4 at 3.37, 2 at 3.38 and 2 at 3.40 Å) [cube]", "Cu": "9 La at 2.81 to 3.66 Å"}, "lowest_mixture_of_other_formulas": [{"formula": "La2Cu", "space_group": "Pnma", "share_of_atoms": 0.545, "formation_energy_eV_per_atom": -0.115, "structure_is_by_analogy": true}, {"formula": "La4Mg", "space_group": "I4/mmm", "share_of_atoms": 0.455, "formation_energy_eV_per_atom": -0.065, "structure_is_from": "the Materials Project"}], "energy_above_that_mixture_meV_per_atom": 29}, "notes_on_the_results": {"notes": ["DFT reaches this structure both by itself and after a learned potential has taken the relaxation's first steps. No distortion of lower symmetry was looked for, except any that an order of spins or orbitals brings, so the crystal may be unstable against one.", "The crystal's relaxation moved far from the starting structure.", "No lower state came from starting with parallel or opposed spins."]}, "run_times": {"relaxation_and_ground_state": ["The learned potential PET-MAD, first guess at the structure, which DFT may not use (11 atoms): 12 s on 4 vCPUs (AMD EPYC).", "r²SCAN single point, 4 runs (11 atoms): from 18 s (96 k-points, light settings) to 38 s (36 k-points, spin-polarised) on 4 vCPUs (AMD EPYC), summing to 1.9 min.", "r²SCAN single point, 18 runs: from 13 s (11 atoms, 96 k-points, spin-polarised, light settings) to 41 s (22 atoms, 60 k-points, spin-polarised, light settings) on 16 vCPUs, summing to 6.4 min.", "r²SCAN relaxation, 4 runs (11 atoms): from 16 s (135 k-points, 4 steps) to 66 s (120 k-points, 16 steps) on 16 vCPUs (AMD EPYC), summing to 2.2 min.", "r²SCAN single point with band energies (11 atoms, 144 k-points, bands at 193 k-points): 36 s on 16 vCPUs (AMD EPYC).", "Together these used 2.6 vCPU-hours."]}}